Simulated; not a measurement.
{"formula": "NiRh2S4", "space_group": "Fd-3m", "property": "surface energy and work function", "of": {"face": "(1 1 0)", "terminations": ["Rh0.25S0.5 (out of RhS2), with NiRhS2 at 1.71 Å beneath it as cut", "Rh0.75S1.5 (out of RhS2), with NiRhS2 at 1.71 Å beneath it as cut"]}, "method": {"name": "r²SCAN on a slab", "program": "dft", "known_error": "In our r²SCAN tests on four faces of Fe and Ni, work functions were 0.25 to 1.0 eV too low, and Fe's mean surface energy matched measurement; other magnets' are untested."}, "notes": ["Those differ slightly, which adds to the error of any difference between the runs, and can by itself fail a check.", "The slab was started in the crystal's magnetic order, and no other was tried at the face.", "The surface stress is rough: in our test on one face of a metal, it went from 0.8 to 1.9 N/m with the mesh and the thickness.", "The moments are sizes, for each element's outermost atoms, however deep those lie. Each is within a sphere whose radius is about 0.4 of its atom's shortest bond, so a change in that bond at the face changes the value by that alone.", "The cut isn't flat, but goes round some atoms.", "The cut breaks 12.1 Rh–S (2.37 Å) and 3.0 Ni–S (2.19 Å) bonds per nm², for the two new faces together.", "The slab's two sides differ, so its energy and stress are their means, and any pair of numbers is in the order of the terminations.", "The slab is bare and stoichiometric. A learned potential (PET-OMat) chose its cut and starting positions, from which r²SCAN relaxed it, with its middle held. A reconstruction may have been missed, and no other thickness was tried.", "The remaining notes are on the crystal's structure and ground state.", "Without a U, r²SCAN can turn an insulating sulfide or selenide with moments into a metal, as r²SCAN did GaV₄S₈ in our tests, though most such metals had no gap in HSE06 either."], "caution": "The crystal's structure or ground state is in some doubt; see the notes after the results.", "structure": {"origin_choice": 2, "cell": {"a": 9.682}, "sites": [["Ni", "8a", 0.125, 0.125, 0.125], ["Rh", "16d", 0.5, 0.5, 0.5], ["S", "32e", 0.2554, 0.2554, 0.2554]], "relaxed_in": "r²SCAN", "starting_structure": "a calculated one from the Materials Project", "slab": {"atoms": 84, "thickness_A": 10.3, "surface_cell": {"a": 11.86, "b": 11.86, "gamma": 70.5}}}, "values": {"mean_surface_energy_J_per_m2": 1.09, "work_function_eV": [5.37, 5.25], "mean_tensile_surface_stress_averaged_over_directions_N_per_m": 0.6, "outer_atoms_move_out_from_slab_middle_A": [{"S": {"least": -0.17, "greatest": 0.04}, "Rh": -0.15}, {"S": {"least": -0.18, "greatest": 0.05}, "Rh": -0.18}], "moment_within_spheres_of_topmost_atoms_μB": [{"Ni": {"least": 0.4, "greatest": 0.94}}, {"Ni": {"least": 0.01, "greatest": 0.68}}], "their_moment_within_spheres_in_the_crystal_μB": [{"Ni": 0.54}, {"Ni": 0.54}]}, "ground_state": {"method": "r²SCAN", "program": "dft", "energy_above_hull_meV_per_atom": 0, "magnetic_order": "antiferromagnetic"}, "notes_on_the_results": {"notes": ["Relaxing forms new S–S bonds of 2.14 Å.", "Another cut of this face gives 1.05 J/m², as the mean of its two sides.", "The remaining notes are on the crystal's structure and ground state.", "Only some starts reach its moments, and DFT often gives such a metal moments that the real one lacks, so this one's may not be real."]}, "run_times": {"this_property": ["The learned potential PET-OMat, first guess at the structure, which DFT may not use (28 atoms): 10 s on 4 vCPUs (AMD EPYC).", "The learned potential PET-OMat, screening and relaxations of candidate slabs, 3 runs (at most 96 atoms): from 2.2 min (1 face) to 6.4 min (5 faces) on 16 vCPUs, summing to 11 min.", "r²SCAN relaxation in a fixed cell, 2 runs (84 atoms, spin-polarised, cell with vacuum): 8.9 min (16 k-points, 6 steps) and 14 min (18 k-points, 7 steps) on 16 vCPUs (AMD EPYC).", "r²SCAN relaxation in a fixed cell (84 atoms, 16 k-points, spin-polarised, cell with vacuum, 7 steps): 9.0 min on 32 vCPUs (AMD EPYC).", "r²SCAN single point, 8 runs (spin-polarised): from 62 s (28 atoms, 64 k-points, cell with vacuum) to 15 min (84 atoms, 32 k-points, cell with vacuum) on 16 vCPUs (AMD EPYC), summing to 48 min.", "r²SCAN single point (84 atoms, 25 k-points, spin-polarised, cell with vacuum): 7.8 min on 32 vCPUs (AMD EPYC).", "r²SCAN relaxation in a fixed cell, with its SCF unconverged, 2 runs (spin-polarised, cell with vacuum): 5.4 min (28 atoms, 36 k-points) and 43 min (56 atoms, 24 k-points) on 16 vCPUs (AMD EPYC).", "r²SCAN relaxation in a fixed cell (28 atoms, 36 k-points, spin-polarised, cell with vacuum, 4 steps): 16 min on 16 vCPUs (AMD EPYC).", "r²SCAN relaxation in a fixed cell (56 atoms, 24 k-points, spin-polarised, cell with vacuum, 5 steps): 78 min on 32 vCPUs (AMD EPYC).", "Together these used 90 vCPU-hours.", "These runs were for 5 cuts of its faces together."]}}